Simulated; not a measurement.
{"formula": "ZnSe", "crystal": "ZnSe", "space_group": "F-43m", "property": "how much a point defect lowers the lattice thermal conductivity", "of": {"defect": "P on Zn's site", "site": "4a (0, 0, 0)", "charge": 1, "unpaired_electrons": 0, "guest's_distance_from_that_site_in_r²SCAN_Å": 0.0, "masses_amu": {"P": 31.0, "Zn": 65.4}, "1e20_per_cm3_as_percent_of_the_atoms": 0.23}, "series": ["Defects on Zn's site in ZnSe, at a charge of +1, as scatterers of heat", "P on Zn's site in ZnSe, at each charge, as a scatterer of heat", "P on Zn's site in different crystals, at a charge of +1, as a scatterer of heat"], "method": {"programs": "VASP 6.6.1 for the forces, phono3py 4.13 for three-phonon scattering and the Boltzmann equation, FourPhonon 1.3 for four-phonon scattering, and our own scripts for the sum over the three lowest branches, isotope scattering (by Tamura's formula), relaxations, force constants and T-matrix", "steps": ["The defect's spin and starting structure were taken from a separate search of ours in VASP, among several structures. By that search's energies in r²SCAN, set against HSE06's band edges, this is its stable charge for Fermi levels from 0.36 to 1.48 eV above the valence-band top, in a gap of 2.42 eV.", "It was relaxed in r²SCAN in supercells of 64 and 216 sites, and from r²SCAN's structure in HSE06 and in PBEsol in 64, each at that method's own lattice constants, in a uniform background charge. Since one k-point can distort a defect in the small supercell, r²SCAN relaxed it there with 4 symmetric ones, and the force that one alone then leaves was taken out of the other two methods' relaxations. Its distances and stretching constants are given for the large supercell in r²SCAN, and for the small one in the other two.", "In each of those, force constants were calculated for the guest and its first neighbours, and for any far-moved or spin-bearing atoms and their neighbours, by moves of ±0.02 Å, with symmetry used for equivalent atoms. In r²SCAN's small supercell that was done for the nearest 17 atoms, out to about the second neighbours, and every method takes the outer ones' part from there. HSE06 and PBEsol take the change from the small supercell to the large one from r²SCAN. Further out, to about 11 Å, the change in the force constants comes from the defect's strain and the pure crystal's third-order constants.", "Each phonon's rate of scattering is the T-matrix's, which holds to all orders for one defect in an endless crystal (after Mingo and others, 2010). It's averaged over the defect's orientations, multiplied by the concentration, and added to the phonon's other rates. A rate that is given for a frequency is a weighted mean over the phonons within about 12% of it, each scaled to it as the fourth power (or within about 20% and as the square, for the pure crystal's). So near a sharp resonance it can be far from the rate at that very frequency. Mass and bonds interfere, so their separate parts don't add up to the whole. A resonance here is a frequency at which one scattering channel's phase shift rises through an odd multiple of π/2, where that channel scatters as strongly as it can. It may be sharp or very broad, and is counted only if the shift goes on by at least 0.1π before it falls back. The shifts are found with the crystal's spectrum smoothed over about 0.2% of its highest frequency, so a resonance that needs a sharper feature of that spectrum, such as a flat band's edge, isn't counted. In 200 tests on coarser grids of frequencies and wavevectors, 96% gave the same result within 3%. In the others the lowest resonance moved by up to 60%, or was found on only one grid.", "The pure crystal was relaxed in each method, at 0 K and with no thermal expansion. HSE06's was relaxed in r²SCAN with the hybrid's change in the forces and stress added, as found in a supercell of 64 atoms.", "Its harmonic force constants come from moving each atom by ±0.02 Å, in r²SCAN in a supercell of 216 atoms. HSE06's and PBEsol's are those, plus the method's own difference from r²SCAN in 64 atoms. Each supercell has one k-point, away from Γ, and a cutoff of 420 eV. The dipoles' long-range part has VASP's Born charges in PBEsol, and the electronic permittivity in r²SCAN from our DFT code. It's multiplied by 1.04 in HSE06 and 0.86 in PBEsol, as fitted to their distant force constants.", "Its third- and fourth-order constants were fitted to the forces in small, randomly shaken supercells, in r²SCAN and in PBEsol. HSE06 has no fit of its own. It takes r²SCAN's, with the third order multiplied by 0.97, the ratio of the two methods' cubic forces in one shaken supercell.", "The conductivity is the lattice's alone, with three-phonon, four-phonon and natural isotope scattering, and is a mean over directions unless one is named. Relaxation times were summed over a mesh of 29,791 wavevectors, except in the three lowest branches, which our own script summed over 6,000 distinct ones that crowd towards Γ. There the three- and four-phonon rates are interpolated, with the three-phonon ones near Γ calculated on meshes two and four times as fine. For longer waves than were calculated, both are taken to fall as the square of the frequency. What the full solution of the Boltzmann equation adds to the relaxation times' result was taken from a mesh of 9,261 wavevectors, and the tunnelling between branches was added."], "known_error": "This method missed our pass mark against measurements at 300 K. For 11 impurities that give few free carriers, r²SCAN's added thermal resistivity is typically off by a factor of 1.6, either way, where the mark was 1.5. The worst three are off by 2.5 to 3, and the conductivity itself typically by 22%. Of 21 pairs of their samples that differ clearly, 15 are in the right order. A twelfth impurity gave no result. It's much worse for dopants that give free carriers. For five in Si, 3C-SiC and GaN, the measured added resistivity is typically four times r²SCAN's, and can be far more, probably because the carriers' own scattering is left out. So these values aren't those of a crystal with that many free carriers. The change in the force constants is cut off beyond the nearest atoms, in every method alike. Against r²SCAN's own forces for a frozen sound wave, on ten dopants, that put the bonds' part of the scattering off by about 10% in the middle of the acoustic band, and by a typical factor of 1.5 (2.7 at worst) at the lowest frequencies tested, either way. Against published calculations of 12 defects, r²SCAN's added resistivity is within 40% for nine. For three shallow dopants it's about two to four times smaller than theirs, which we haven't explained."}, "results": {"r²SCAN": {"mean_conductivity_at_300_K_without_free_carriers_W_per_m_K": {"pure": 18.6, "1e17 per cm³": 18.5, "1e18 per cm³": 17.9, "1e19 per cm³": 14.8, "1e20 per cm³": 8.6, "1e21 per cm³": 2.96}, "defects_per_cm3_that_lower_it_by": {"a tenth": 3.1e+18, "half": 7.9e+19}, "with_1e20_defects_per_cm3": {"fall_at_300_K_percent": 54, "added_thermal_resistivity_at_300_K_m_K_per_kW": 63, "conductivity_at_300_K_with_part_of_the_scattering_W_per_m_K": {"the change of mass alone": 17.6, "the change of the bonds alone": 8.78}, "other_conductivities_W_per_m_K": {"at 200 K": {"pure": 30.1, "with_defects": 11.4}, "at 400 K": {"pure": 13.2, "with_defects": 6.89}, "at 600 K": {"pure": 8.05, "with_defects": 4.87}, "with boundaries that limit free paths to 20 nm, at 300 K": {"pure": 4.23, "with_defects": 3.02}, "with boundaries that limit free paths to 100 nm, at 300 K": {"pure": 8.59, "with_defects": 4.76}, "with boundaries that limit free paths to 1000 nm, at 300 K": {"pure": 14.4, "with_defects": 6.37}}, "below_which_half_of_the_heat_is_carried_by_relaxation_times_at_300_K": {"frequency_THz": {"pure": 1.4}, "free_path_nm": {"pure": 110}}, "mean_scattering_rates_of_phonons_at_300_K_per_ns": {"0.5 THz": {"by_the_defects": 2.4, "by_their_mass_alone": 0.0049, "by_their_bonds_alone": 2.4, "in_the_pure_crystal": 4.4}, "1 THz": {"by_the_defects": 230, "by_their_mass_alone": 0.1, "by_their_bonds_alone": 240, "in_the_pure_crystal": 9.2}, "1.5 THz": {"by_the_defects": 110, "by_their_mass_alone": 0.79, "by_their_bonds_alone": 110, "in_the_pure_crystal": 32}, "2 THz": {"by_the_defects": 53, "by_their_mass_alone": 5.4, "by_their_bonds_alone": 52, "in_the_pure_crystal": 72}}}, "lowest_resonance": {"frequency_THz": 1.1}, "the_guest's_neighbours": [{"to": "4 Se", "distance_Å": 2.53, "stretching_constant_eV_per_Å2": 2.0}], "Zn's_neighbours_in_the_pure_crystal": [{"to": "4 Se", "distance_Å": 2.45, "stretching_constant_eV_per_Å2": 3.9}], "principal_stiffnesses_against_moving_that_atom_alone_eV_per_Å2": {"P": [6.1, 6.1, 6.1], "Zn in the pure crystal": [6.2, 6.2, 6.2]}}, "HSE06": {"mean_conductivity_at_300_K_without_free_carriers_W_per_m_K": {"pure": 17.9, "1e17 per cm³": 17.7, "1e18 per cm³": 16.7, "1e19 per cm³": 13.5, "1e20 per cm³": 6.99, "1e21 per cm³": 1.84}, "defects_per_cm3_that_lower_it_by": {"a tenth": 1.9e+18, "half": 5.4e+19}, "with_1e20_defects_per_cm3": {"fall_at_300_K_percent": 61, "added_thermal_resistivity_at_300_K_m_K_per_kW": 87, "conductivity_at_300_K_with_part_of_the_scattering_W_per_m_K": {"the change of mass alone": 16.9, "the change of the bonds alone": 7.11}, "other_conductivities_W_per_m_K": {"at 200 K": {"pure": 29.0, "with_defects": 8.77}, "at 400 K": {"pure": 12.7, "with_defects": 5.78}, "at 600 K": {"pure": 7.69, "with_defects": 4.18}, "with boundaries that limit free paths to 20 nm, at 300 K": {"pure": 4.2, "with_defects": 3.01}, "with boundaries that limit free paths to 100 nm, at 300 K": {"pure": 8.48, "with_defects": 4.63}, "with boundaries that limit free paths to 1000 nm, at 300 K": {"pure": 14.0, "with_defects": 5.74}}, "below_which_half_of_the_heat_is_carried_by_relaxation_times_at_300_K": {"frequency_THz": {"pure": 1.5}, "free_path_nm": {"pure": 100}}, "mean_scattering_rates_of_phonons_at_300_K_per_ns": {"0.5 THz": {"by_the_defects": 57, "by_their_mass_alone": 0.0051, "by_their_bonds_alone": 58, "in_the_pure_crystal": 4.5}, "1 THz": {"by_the_defects": 120, "by_their_mass_alone": 0.1, "by_their_bonds_alone": 110, "in_the_pure_crystal": 9.8}, "1.5 THz": {"by_the_defects": 71, "by_their_mass_alone": 0.81, "by_their_bonds_alone": 71, "in_the_pure_crystal": 32}, "2 THz": {"by_the_defects": 53, "by_their_mass_alone": 5.4, "by_their_bonds_alone": 53, "in_the_pure_crystal": 69}}}, "lowest_resonance": {"frequency_THz": 0.68}, "the_guest's_neighbours": [{"to": "4 Se", "distance_Å": 2.51, "stretching_constant_eV_per_Å2": 2.2}], "Zn's_neighbours_in_the_pure_crystal": [{"to": "4 Se", "distance_Å": 2.47, "stretching_constant_eV_per_Å2": 3.8}], "principal_stiffnesses_against_moving_that_atom_alone_eV_per_Å2": {"P": [6.7, 6.7, 6.7], "Zn in the pure crystal": [6.1, 6.1, 6.1]}}, "PBEsol": {"mean_conductivity_at_300_K_without_free_carriers_W_per_m_K": {"pure": 18.7, "1e17 per cm³": 18.6, "1e18 per cm³": 18.0, "1e19 per cm³": 15.1, "1e20 per cm³": 9.4, "1e21 per cm³": 3.88}, "defects_per_cm3_that_lower_it_by": {"a tenth": 3.5e+18, "half": 1e+20}, "with_1e20_defects_per_cm3": {"fall_at_300_K_percent": 50, "added_thermal_resistivity_at_300_K_m_K_per_kW": 53, "conductivity_at_300_K_with_part_of_the_scattering_W_per_m_K": {"the change of mass alone": 17.9, "the change of the bonds alone": 9.52}, "other_conductivities_W_per_m_K": {"at 200 K": {"pure": 30.5, "with_defects": 12.9}, "at 400 K": {"pure": 13.2, "with_defects": 7.37}, "at 600 K": {"pure": 7.96, "with_defects": 5.08}, "with boundaries that limit free paths to 20 nm, at 300 K": {"pure": 3.87, "with_defects": 2.89}, "with boundaries that limit free paths to 100 nm, at 300 K": {"pure": 7.84, "with_defects": 4.7}, "with boundaries that limit free paths to 1000 nm, at 300 K": {"pure": 13.8, "with_defects": 6.6}}, "below_which_half_of_the_heat_is_carried_by_relaxation_times_at_300_K": {"frequency_THz": {"pure": 1.2}, "free_path_nm": {"pure": 190}}, "mean_scattering_rates_of_phonons_at_300_K_per_ns": {"0.5 THz": {"by_the_defects": 1.3, "by_their_mass_alone": 0.0054, "by_their_bonds_alone": 1.3, "in_the_pure_crystal": 3.9}, "1 THz": {"by_the_defects": 90, "by_their_mass_alone": 0.12, "by_their_bonds_alone": 94, "in_the_pure_crystal": 8.0}, "1.5 THz": {"by_the_defects": 110, "by_their_mass_alone": 1.1, "by_their_bonds_alone": 100, "in_the_pure_crystal": 42}, "2 THz": {"by_the_defects": 44, "by_their_mass_alone": 8.0, "by_their_bonds_alone": 42, "in_the_pure_crystal": 100}}}, "lowest_resonance": {"frequency_THz": 1.3}, "the_guest's_neighbours": [{"to": "4 Se", "distance_Å": 2.52, "stretching_constant_eV_per_Å2": 2.5}], "Zn's_neighbours_in_the_pure_crystal": [{"to": "4 Se", "distance_Å": 2.44, "stretching_constant_eV_per_Å2": 4.1}], "principal_stiffnesses_against_moving_that_atom_alone_eV_per_Å2": {"P": [6.3, 6.3, 6.3], "Zn in the pure crystal": [6.3, 6.3, 6.3]}}}, "agreement": "At 300 K, 1e20 of these defects per cm³ lower the mean conductivity by 54% in r²SCAN, 61% in HSE06 and 50% in PBEsol. So the methods roughly agree on the added resistivity, whose largest value is 1.65 times the smallest. Beside that of the Zn that it replaces, the guest's mean stiffness is 2% lower in r²SCAN, 10% higher in HSE06 and the same in PBEsol. In every method the change of the bonds alone scatters more than that of mass. The lowest resonance is at 1.1 THz in r²SCAN, 0.68 THz in HSE06 and 1.3 THz in PBEsol.", "structure": {"host": {"cell_in_Å": {"r²SCAN": {"a": 5.667}, "HSE06": {"a": 5.701}, "PBEsol": {"a": 5.64}}, "sites_in_r²SCAN": [["Zn", "4a", 0.0, 0.0, 0.0], ["Se", "4c", 0.25, 0.25, 0.25]], "starting_structure": "a measured one from the Crystallography Open Database"}, "the_guest's_place_in_r²SCAN_as_fractions_of_the_cell": [0.0, 0.0, 0.0], "nearby_atoms_in_r²SCAN_in_Å_from_the_guest_with_x_along_a_and_y_in_the_plane_of_a_and_b": [["P", 0.0, 0.0, 0.0], ["Se", 1.46, 1.46, 1.46], ["Se", -1.46, -1.46, 1.46], ["Se", -1.46, 1.46, -1.46], ["Se", 1.46, -1.46, -1.46], ["Zn", 2.88, 2.88, -0.04], ["Zn", -2.88, -2.88, -0.04], ["Zn", -2.88, -0.04, -2.88], ["Zn", 0.04, 2.88, -2.88], ["Zn", 2.88, -0.04, 2.88], ["Zn", 0.04, -2.88, 2.88], ["Zn", 2.88, -2.88, 0.04], ["Zn", -0.04, -2.88, -2.88], ["Zn", 2.88, 0.04, -2.88], ["Zn", -2.88, 2.88, 0.04], ["Zn", -2.88, 0.04, 2.88], ["Zn", -0.04, 2.88, 2.88]]}, "notes": {"on all the methods": ["These values are for this defect alone, spread at random, with no clusters or precipitates. The higher concentrations may be far more than the crystal can dissolve.", "A charged defect comes with free carriers or with other defects that balance its charge, and their own scattering is left out, as is any heat that carriers conduct. For a shallow dopant, the free carriers can scatter more than the dopant does.", "The charge's pull on the ions is included only within the supercell. In 16 tests in r²SCAN, carrying it on to 11 Å by Coulomb's law typically raised the added resistivity by about 10% (from −4 to +21%), so it's probably a little low here, unless other charges screen that pull. The rates at the lowest frequencies typically rose by half, and at most nearly threefold, while some others fell. In 56 more tests it moved the lowest resonance by over 10% in about a tenth, and at most by a factor of two.", "Spin–orbit coupling is left out.", "In r²SCAN, the added resistivity at 1e20 per cm³ changes by 2.7% without the finest mesh of wavevectors, by relaxation times, and by 6% if the second neighbours' own force constants come from the strain alone.", "In the small supercell, one k-point leaves a force of up to 0.14 eV/Å in r²SCAN on the structure that was relaxed with several. So the defect feels its periodic images strongly there, and the other methods' differences from r²SCAN are less sure.", "The pure crystal's own force constants and scattering rates were calculated once beforehand, in 722 core-hours, which the runs below leave out.", "VASP prints its BRMIX warning once in a charged cell's first, rough run, since that starts from neutral atoms' density. That one is harmless."], "on r²SCAN": ["Left free, it lost some of the symmetry of r²SCAN's structure in the small supercell, but gained under 1 meV by that. The single k-point lacks that symmetry too and is the likely cause, so it was relaxed again with the symmetry held, and that is the structure used."], "on HSE06": ["An atom beside the defect is held so loosely that it would move by 0.23 Å (root mean square) along its softest direction at 300 K, against 0.11 Å in the pure crystal. Harmonic force constants describe that poorly, so these values are rough.", "Left free, it lost some of the symmetry of r²SCAN's structure in the small supercell, but gained under 1 meV by that. The single k-point lacks that symmetry too and is the likely cause, so it was relaxed again with the symmetry held, and that is the structure used."], "on PBEsol": ["Left free, it lost some of the symmetry of r²SCAN's structure in the small supercell, but gained only 2 meV by that. The single k-point lacks that symmetry too and is the likely cause, so it was relaxed again with the symmetry held, and that is the structure used."]}, "run_times": ["r²SCAN relaxation in VASP, 4 runs (64 to 216 atoms): 482 to 6,366 s each on 32 vCPUs (AMD EPYC, Intel Xeon).", "r²SCAN relaxation in VASP (64 atoms): 132 s on 16 vCPUs (AMD EPYC).", "r²SCAN force constants in VASP, 2 runs (64 atoms): 646 to 1,606 s each on 16 vCPUs (AMD EPYC).", "the change in the force constants, and the supercell's stability, 8 runs: 1 to 2 s each on 4 vCPUs (AMD EPYC, Intel Xeon).", "r²SCAN force constants in VASP, 2 runs (216 atoms): 7,407 to 7,995 s each on 32 vCPUs (AMD EPYC).", "the T-matrix, and the Boltzmann equation in phono3py, 3 runs: 329 to 446 s each on 16 vCPUs (AMD EPYC, Intel Xeon).", "the scattering's phase shifts, for any resonances, 3 runs: 98 to 99 s each on 16 vCPUs (Intel Xeon).", "HSE06 relaxation in VASP, 2 runs (64 atoms): 889 to 1,549 s each on 32 vCPUs (Intel Xeon).", "HSE06 force constants in VASP, 2 runs (64 atoms): 1,444 to 2,017 s each on 32 vCPUs (Intel Xeon).", "PBEsol relaxation in VASP, 2 runs (64 atoms): 196 to 221 s each on 16 vCPUs (AMD EPYC, Intel Xeon).", "PBEsol force constants in VASP (64 atoms): 471 s on 16 vCPUs (AMD EPYC)."]}